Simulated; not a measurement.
{"formula": "La2Pd2Pt4P", "space_group": "I4/mmm", "property": "electric field gradients and quadrupole couplings", "method": {"name": "r²SCAN", "program": "dft", "known_error": "In our tests on 74 crystals, 83 quadrupole couplings of various elements lay typically 10% from the measured ones, and within 25% four times in five, though small ones can be far off."}, "notes": ["The gradients are for atoms at rest. Vzz is the tensor's principal value of largest size. A coupling is the size of eQVzz/h, for the isotope's tabulated quadrupole moment Q (Stone, IAEA, INDC(NDS)-0833, 2021).", "Spin–orbit coupling is left out, which can move the gradients at and beside Pt. In our tests it moved some heavy elements' by next to nothing, and Bi's in Bi₂Se₃ by over half."], "caution": "Some of these results are doubtful; see the notes after them.", "values": {"sites": {"La": {"Vzz_1e21_V_per_m2": -3.99, "asymmetry": 0.0, "Vzz_axis": "along c", "isotope": "139La", "quadrupole_coupling_size_MHz": 19.9, "highest_NQR_line_MHz": 4.26}, "Pd": {"Vzz_1e21_V_per_m2": null}, "Pt": {"Vzz_1e21_V_per_m2": null}, "P": {"Vzz_1e21_V_per_m2": -1.06, "asymmetry": 0.0}}}, "structure": {"cell": {"a": 6.246, "c": 8.698}, "sites": [["La", "4d", 0, 0.5, 0.25], ["Pd", "4e", 0, 0, 0.2731], ["Pt", "8h", 0.2666, 0.2666, 0], ["P", "2a", 0, 0, 0]], "relaxed_in": "r²SCAN", "starting_structure": "a calculated one from the Alexandria database"}, "ground_state": {"method": "r²SCAN", "program": "dft", "energy_above_hull_meV_per_atom": 90, "magnetic_order": "none"}, "notes_on_the_results": {"notes": ["In 10²¹ V/m², Vzz comes out as −6.92 (asymmetry 0.00) at Pd and −15.8 (asymmetry 0.36) at Pt. That isn't given as a value, since it's what is left of large parts that cancel, on which our codes have disagreed.", "At P, a coarser mesh of k-points may change the gradient by up to a quarter, or by 0.04 × 10²¹ V/m² where it is small."]}, "run_times": {"this_property": ["r²SCAN single point with electric field gradients (9 atoms, 13×13×13 k-mesh): 17 s on 16 vCPUs (AMD EPYC).", "r²SCAN single point with electric field gradients (9 atoms, 1,152 k-points): 36 s on 4 vCPUs (AMD EPYC).", "Together these used 6.9 vCPU-minutes."]}}